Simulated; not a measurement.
{"series": "Guests put into the same voids of amorphous WN, in which only the guest changes", "guest": "Ga", "host": "amorphous WN", "what": "One extra Ga atom, put in turn into each cell's roomiest void and the roomiest that lies 4.5 Å or more from that, and the lowest way that was found out of the place in which it comes to rest. That can be the site of a host atom, which it has pushed away. These are single hops, often uphill or with neighbours moving too, and not a path across the film.", "method": "Plane-wave PAW DFT in our DFT code, in neutral cells at the host's own lattice, with a Gaussian smearing of 0.1 eV and no vibrational terms. r²SCAN relaxed the atoms to about 0.025 eV/Å, and ran climbing-image elastic bands to 0.06, at the one k-point (¼, ¼, ¼) and without the program's default test that a top has only one unstable direction. Its energies are single points with a search for lower electronic states, on a shifted 2×2×2 mesh, with a smooth cutoff centred on 510 eV, and are extrapolated to no smearing. PBEsol and RPBE have the same structures, scaled to the host's volume in that functional, with no relaxation or search of their own, so a very low barrier can come out negative. They start from r²SCAN's state, or for a foreign guest from V to Ni afresh, with a moment on it.", "search": "The learned potential PET-MAD-S 1.6 let the guest fall, up to six times, to any lower state that it found within 2 Å or behind a barrier under 0.3 eV. It then pulled it in up to 16 directions until it rested in a well 2 Å or more away, and relaxed up to six of those paths. r²SCAN ran up to four of the lowest. From r²SCAN's start, another learned potential then made bands to up to 32 points around the guest, and r²SCAN ran up to three of the lowest. Where r²SCAN met a lower start, both searches proposed again from there, for up to six rounds in all. r²SCAN's lowest band from the last start that moves the guest 1.8 Å or more is given, with any that ends in a well preferred. In 3 of the voids a like guest's result pointed to a much lower path or site, so its path, or its whole structure with this guest in its place, was tried too, with more rounds from any lower start. ", "definitions": "The solution energy is the cell's with the guest, less the host's and that of an atom of the guest's element. Where the host relaxed to a lower state once the guest was taken out, that state is the reference (host_settled_by_eV). The barrier is the path's top over its start, and the top over the element is the sum of those two. Any settling of the glass along the path counts in its top and end. Where the guest's resting place includes the chief moves of a still lower state, which the same cell reached once a guest was taken out in another run, that one is the reference (host_settled_in_another_run_by_eV). An element's reference is its crystal, relaxed in each functional: orthorhombic (α) Ga. A rate is (kT/h) exp(−barrier/kT), with that prefactor assumed, for a guest that is already at the start. It ignores the hop back, and so is no rate of diffusion. Neighbours lie within 0.45 Å of the sum of the two covalent radii. Charges and volumes are Bader's, and are null where the program warned of unstable basins at or beside the guest, and for Be, whose charges proved erratic. Moments are Hirshfeld's, and in a host that is otherwise no magnet a small one on the cell alone may be an artefact. atoms_near lists those within 3.6 Å of the guest, by their x, y and z from it in Å. band is at the one k-point, and gives each image's distance of the guest from its start in Å, and its energy in eV. Of the other bands, an unfinished one was usually stopped as too high, so its top is no saddle, and one to no well ends under 0.05 eV below its top. band's_warnings are the program's own codes. estimated_change_at_a_relaxed_volume_eV comes from the pressures and the bulk modulus, and isn't included in any value.", "lab_check": "This missed its check. It rests on three loose measurements of Cu's activation energy, with a mark of 25% on average. The last probably includes the energy of solution, and our mean top over the element is 58% under it. We found no value that we could use for amorphous Ta–N, Ta–Si–N, Ti–Si–N, W–N or a carbide. In 32 scored cases in metallic glasses the same barrier was on average 53% off, and too low in all. So these single hops' barriers and rates shouldn't be taken for those of long-range diffusion. No solution energy was checked.", "known_errors": "Sites differ, so in nitrides and carbides a case's mean solution energy has a standard error of about 0.24 eV (34% of its typical size), and its mean barrier one of 0.23 eV (18%). In other hosts those are 0.16 eV (26%) and 0.18 eV (16%). A missed path leaves a barrier too high, and a missed site leaves a solution energy too high and usually its barrier too low. A settling of the glass that no run exposed counts as binding, and leaves a solution energy too low. The later rounds of the search lowered the first round's top by over 0.1 eV in 161 of 791 voids. In 5% of hops the motion across the top is chiefly the host's, so the barrier of the guest's own step may differ. In 15 cases, a search twice as hard from another seed moved 90 solution energies by a mean of 0.24 eV (31% of their mean size): 22 down and 14 up by over 0.1 eV, and at worst by 2.0. It moved 88 barriers by a mean of 0.29 eV (22% of their mean size): 22 down and 24 up by over 0.1 eV, and at worst by 2.5. It moved those 15 cases' mean barriers by a mean of 0.16 eV (12% of their mean size). Going from the one k-point to the mesh moved 1309 barriers of voids and vacancies by a mean of 0.05 eV (5% of their mean size), and a 3×3×3 mesh then moved 16 voids' barriers by a mean of 0.02 eV (1% of their mean size). VASP's r²SCAN, on the same structures, differed from 23 barriers by a mean of 0.005 eV (0.5% of their mean size). The test of a top's order left 13 voids' barriers unchanged, 12 of them in metallic glasses. Three more, in trial cells of nitrides, gave no comparison, as the repeat found a lower start. No larger cell was tried.", "the_host": {"cells": "3 periodic cells with no surface, chosen from four or five for a low energy and no strong Bragg peak, though so small a cell can be partly ordered or demixed. Learned potentials quenched them from the melt (NEP89, under 1 GPa, at about 200 and 500 K/ps; PET-MAD-S 1.6 at about 300 K/ps), with springs to keep hot anions from pairing. The learned PET-MAD-S 1.6 annealed each briefly and kept whichever of 360 or more local disturbances, swaps of unlike atoms among them, lowered it, and r²SCAN relaxed it to about zero stress. Such a glass can still settle further, and a deposited film can be more porous, less pure or crystalline.", "atoms_in_a_cell": {"N": 56, "W": 56}, "in_r²SCAN_without_spin": {"density_g_cm3": 14.01, "one_cell's_rough_bulk_modulus_GPa": 280, "states_at_the_Fermi_level_per_eV_and_atom": 0.3, "mean_Bader_charges_e": {"N": -1.47, "W": 1.47}}}, "over_the_voids": {"solution_energy_eV": {"count": 6, "r²SCAN's_range": [-0.26, 1.16], "r²SCAN's_standard_error": 0.22, "methods'_agreement_beyond_0.05_eV": {"on_each_member's_sign": {"agree": 6, "disagree": 0}, "on_each_pair's_order": {"agree": 11, "disagree": 1, "too_close_to_tell": 3}}}, "barrier_eV": {"count": 6, "r²SCAN's_range": [0.8], "r²SCAN's_standard_error": 0.18, "methods'_agreement_beyond_0.05_eV": {"on_each_member's_sign": {"agree": 6, "disagree": 0}, "on_each_pair's_order": {"agree": 13, "disagree": 1, "too_close_to_tell": 1}}}, "top_over_the_element_eV": {"count": 6, "r²SCAN's_standard_error": 0.3, "methods'_agreement_beyond_0.05_eV": {"on_each_member's_sign": {"agree": 6, "disagree": 0}, "on_each_pair's_order": {"agree": 13, "disagree": 2}}}}, "voids": [{"cell": 1, "doubts": ["Some of these results are doubtful; see the notes after them."], "solution_energy_eV": {"r²SCAN": 0.68, "PBEsol": 0.17, "RPBE": 1.03}, "barrier_eV": {"r²SCAN": 1.03, "PBEsol": 0.78, "RPBE": 1.07}, "top_over_the_element_eV": {"r²SCAN": 1.7, "PBEsol": 0.95, "RPBE": 2.1}, "end_over_start_eV": {"r²SCAN": 1.04, "PBEsol": 0.89, "RPBE": 1.11}, "barrier_in_VASP_on_the_same_structures_eV": {"r²SCAN": 1.02}, "log10_of_the_hop's_rate_per_s": {"100 °C": {"r²SCAN": -1.0, "PBEsol": 2.4, "RPBE": -1.5, "spread": 3.9}, "400 °C": {"r²SCAN": 5.5, "PBEsol": 7.3, "RPBE": 5.1, "spread": 2.2}}, "host_settled_in_another_run_by_eV": {"r²SCAN": 0.11}, "in_r²SCAN": {"start's_distance_from_the_void_Å": 0.8, "at_the_start": {"neighbours": {"N": {"count": 2, "shortest_Å": 2.19, "mean_Å": 2.21}, "W": {"count": 6, "shortest_Å": 2.64, "mean_Å": 2.85}}, "charge_e": 0.48, "volume_Å³": 13.9, "moment_μB": 0.0}, "host_atoms_displaced_over_1_Å_at_the_start": {"N": 2, "W": 1}, "rise_in_the_cell's_pressure_on_insertion_GPa": 0.42, "estimated_change_at_a_relaxed_volume_eV": {"solution_energy": -0.01, "barrier": 0.01}, "at_the_top": {"neighbours": {"N": {"count": 1, "shortest_Å": 2.11, "mean_Å": 2.11}, "W": {"count": 6, "shortest_Å": 2.6, "mean_Å": 2.89}}, "charge_e": 0.4, "volume_Å³": 16.1, "moment_μB": 0.0}, "moving_most_across_the_top": "the guest", "at_the_end": {"neighbours": {"N": {"count": 1, "shortest_Å": 1.94, "mean_Å": 1.94}, "W": {"count": 6, "shortest_Å": 2.59, "mean_Å": 2.75}}, "charge_e": 0.36, "volume_Å³": 15.5, "moment_μB": 0.0}, "jump_Å": 2.1, "neighbours_left_behind": 5, "other_atoms_that_moved_over_1_Å": ["N 1.6"], "band": [[0.0, 0.0], [0.1, 0.16], [0.0, 0.14], [0.2, 0.44], [0.2, 0.65], [0.2, 0.79], [0.4, 0.79], [1.3, 1.08], [2.0, 1.01], [2.1, 0.97]], "other_bands'_tops_eV": ["2.94", "2.94"], "moved_with_spin": false, "rise_in_the_cell's_pressure_from_start_to_top_GPa": -0.89}, "notes_on_the_results": {"doubts": ["The end lies under 0.05 eV below the top, on the band or in the single points, so the guest may fall straight back."]}}, {"cell": 1, "doubts": ["Some of these results are doubtful; see the notes after them."], "solution_energy_eV": {"r²SCAN": 1.07, "PBEsol": 0.59, "RPBE": 1.18}, "barrier_eV": {"r²SCAN": 1.47, "PBEsol": 1.41, "RPBE": 1.36}, "top_over_the_element_eV": {"r²SCAN": 2.54, "PBEsol": 2.0, "RPBE": 2.54}, "end_over_start_eV": {"r²SCAN": 1.08, "PBEsol": 0.98, "RPBE": 1.08}, "log10_of_the_hop's_rate_per_s": {"100 °C": {"r²SCAN": -6.9, "PBEsol": -6.2, "RPBE": -5.5, "spread": 1.4}, "400 °C": {"r²SCAN": 2.2, "PBEsol": 2.6, "RPBE": 3.0, "spread": 0.8}}, "host_settled_by_eV": {"r²SCAN": 0.36}, "in_r²SCAN": {"start's_distance_from_the_void_Å": 0.3, "at_the_start": {"neighbours": {"N": {"count": 2, "shortest_Å": 1.92, "mean_Å": 1.98}, "W": {"count": 9, "shortest_Å": 2.62, "mean_Å": 2.95}}, "charge_e": 0.82, "volume_Å³": 11.1, "moment_μB": 0.0, "atoms_near": "N -1.72 0.55 -0.67; N 0.95 1.77 -0.36; N -0.14 -2.19 -1.43; W 1.02 -0.89 2.24; W 1.83 -1.75 -0.79; N 2.43 -0.71 0.82; W -0.77 2.21 -1.60; W -2.10 -1.50 -1.24; N 0.00 -2.43 1.58; N 1.04 1.21 2.42; N 0.09 0.82 -2.85; W -2.11 1.94 0.91; W -1.80 -1.66 1.86; W 0.29 2.83 1.26; W 3.00 0.97 -0.17; W 1.74 0.00 -2.66; N -2.54 0.35 2.28; N -3.20 -1.46 0.48; W -0.81 0.67 3.41"}, "host_atoms_displaced_over_1_Å_at_the_start": {"N": 1}, "rise_in_the_cell's_pressure_on_insertion_GPa": 1.19, "estimated_change_at_a_relaxed_volume_eV": {"solution_energy": -0.04, "barrier": -0.02}, "at_the_top": {"neighbours": {"N": {"count": 2, "shortest_Å": 1.82, "mean_Å": 1.85}, "W": {"count": 5, "shortest_Å": 2.59, "mean_Å": 2.78}}, "charge_e": 1.31, "volume_Å³": 10.0, "moment_μB": 0.0}, "moving_most_across_the_top": "the guest", "at_the_end": {"neighbours": {"N": {"count": 5, "shortest_Å": 1.92, "mean_Å": 2.08}, "W": {"count": 6, "shortest_Å": 2.67, "mean_Å": 2.82}}, "charge_e": 1.52, "volume_Å³": 8.2, "moment_μB": 0.0}, "jump_Å": 3.04, "neighbours_left_behind": 8, "other_atoms_that_moved_over_1_Å": [], "band": [[0.0, 0.0], [0.1, 0.21], [0.5, 0.83], [1.0, 1.27], [1.2, 1.43], [1.4, 1.41], [1.6, 1.44], [2.1, 1.53], [2.7, 1.3], [3.0, 1.11]], "other_bands'_tops_eV": ["2.07 (unfinished)", "2.10 (unfinished)", "2.63 (unfinished)", "2.76 (unfinished)", "4.47 (unfinished)"], "moved_with_spin": false, "rise_in_the_cell's_pressure_from_start_to_top_GPa": 0.33}, "notes_on_the_results": {"doubts": ["The host settled by 0.4 eV around this guest, so its cell is no longer quite the one that other guests met."]}}, {"cell": 2, "doubts": ["Some of these results are doubtful; see the notes after them."], "solution_energy_eV": {"r²SCAN": 1.02, "PBEsol": 0.76, "RPBE": 1.3}, "barrier_eV": {"PBEsol": 1.72, "RPBE": 1.5}, "top_over_the_element_eV": {"PBEsol": 2.48, "RPBE": 2.8}, "end_over_start_eV": {"PBEsol": 1.24, "RPBE": 1.21}, "log10_of_the_hop's_rate_per_s": {"100 °C": {"r²SCAN": -14.5, "PBEsol": -10.4, "RPBE": -7.3, "spread": 7.2}, "400 °C": {"r²SCAN": -2.0, "PBEsol": 0.3, "RPBE": 1.9, "spread": 3.9}}, "host_settled_in_another_run_by_eV": {"r²SCAN": 1.19}, "in_r²SCAN": {"start's_distance_from_the_void_Å": 1.8, "at_the_start": {"neighbours": {"N": {"count": 4, "shortest_Å": 1.89, "mean_Å": 1.95}, "W": {"count": 6, "shortest_Å": 2.79, "mean_Å": 3.06}}, "charge_e": 1.69, "volume_Å³": 8.7, "moment_μB": 0.0}, "host_atoms_displaced_over_1_Å_at_the_start": {"W": 3}, "rise_in_the_cell's_pressure_on_insertion_GPa": 1.21, "estimated_change_at_a_relaxed_volume_eV": {"solution_energy": -0.01, "barrier": -0.03}, "at_the_top": {"neighbours": {"N": {"count": 2, "shortest_Å": 2.02, "mean_Å": 2.18}, "W": {"count": 7, "shortest_Å": 2.62, "mean_Å": 3.0}}, "charge_e": 0.63, "volume_Å³": 14.5, "moment_μB": 0.0, "atoms_near": "N -0.56 1.63 1.06; N -1.57 -1.68 -0.40; N 1.38 1.80 -1.26; W -0.14 -2.50 0.79; W -2.20 1.68 0.01; N 2.32 -1.39 -0.83; W -0.20 1.24 -2.59; W 2.48 0.18 -1.75; N 0.35 -1.73 2.54; N -0.77 -0.93 -2.85; W -2.58 -0.50 -1.75; W 0.44 3.20 -0.16; W 2.74 -1.45 1.04; N -2.20 1.44 -2.06; N 2.69 0.22 2.06; N 0.41 -3.26 -1.00"}, "moving_most_across_the_top": "N, 2.8 Å from the guest", "at_the_end": {"neighbours": {"N": {"count": 2, "shortest_Å": 2.03, "mean_Å": 2.2}, "W": {"count": 6, "shortest_Å": 2.68, "mean_Å": 2.93}}, "charge_e": 0.62, "volume_Å³": 14.3, "moment_μB": 0.0}, "jump_Å": 2.16, "neighbours_left_behind": 6, "other_atoms_that_moved_over_1_Å": ["N 2.0"], "band": [[0.0, 0.0], [0.7, 0.68], [1.2, 1.14], [1.7, 1.32], [1.9, 1.26], [2.0, 1.1], [1.9, 1.78], [1.9, 2.03], [2.2, 1.52]], "other_bands'_tops_eV": ["5.48"], "moved_with_spin": false, "rise_in_the_cell's_pressure_from_start_to_top_GPa": 0.76}, "notes_on_the_results": {"doubts": ["The guest was still finding lower places when its search ended, so fewer ways out of the last were tried."]}}, {"cell": 2, "solution_energy_eV": {"r²SCAN": -0.26, "PBEsol": -0.45, "RPBE": -0.07}, "log10_of_the_hop's_rate_per_s": {"100 °C": {"r²SCAN": -6.0, "PBEsol": -4.9, "RPBE": -5.5, "spread": 1.1}, "400 °C": {"r²SCAN": 2.7, "PBEsol": 3.3, "RPBE": 2.9, "spread": 0.6}}, "in_r²SCAN": {"start's_distance_from_the_void_Å": 0.6, "at_the_start": {"neighbours": {"W": {"count": 6, "shortest_Å": 2.44, "mean_Å": 2.68}}, "charge_e": 0.07, "volume_Å³": 15.1, "moment_μB": 0.0}, "host_atoms_displaced_over_1_Å_at_the_start": {"N": 3, "W": 5}, "rise_in_the_cell's_pressure_on_insertion_GPa": 2.95, "estimated_change_at_a_relaxed_volume_eV": {"solution_energy": -0.15, "barrier": 0.05}, "at_the_top": {"neighbours": {"N": {"count": 2, "shortest_Å": 2.0, "mean_Å": 2.14}, "W": {"count": 7, "shortest_Å": 2.49, "mean_Å": 2.71}}, "charge_e": 0.51, "volume_Å³": 12.3, "moment_μB": 0.0}, "moving_most_across_the_top": "W, 2.9 Å from the guest", "at_the_end": {"neighbours": {"N": {"count": 3, "shortest_Å": 2.08, "mean_Å": 2.14}, "W": {"count": 7, "shortest_Å": 2.5, "mean_Å": 2.75}}, "charge_e": 0.67, "volume_Å³": 11.8, "moment_μB": 0.0}, "jump_Å": 2.35, "neighbours_left_behind": 3, "other_atoms_that_moved_over_1_Å": [], "band": [[0.0, 0.0], [0.1, 0.44], [0.1, 0.25], [0.4, 0.49], [1.1, 0.98], [1.6, 1.28], [1.9, 1.22], [2.2, 1.45], [2.4, 1.32]], "other_bands'_tops_eV": ["2.94 (unfinished)", "3.80 (unfinished)", "2.02 (unfinished)"], "proposed_paths_that_gave_no_band": 1, "moved_with_spin": false, "rise_in_the_cell's_pressure_from_start_to_top_GPa": -0.58}}, {"cell": 3, "doubts": ["Some of these results are doubtful; see the notes after them."], "solution_energy_eV": {"r²SCAN": 0.5, "PBEsol": 0.61, "RPBE": 0.78}, "barrier_eV": {"r²SCAN": 0.8, "PBEsol": 0.7, "RPBE": 0.8}, "top_over_the_element_eV": {"PBEsol": 1.31, "RPBE": 1.58}, "end_over_start_eV": {"r²SCAN": -0.17, "PBEsol": -0.31, "RPBE": -0.25}, "log10_of_the_hop's_rate_per_s": {"100 °C": {"r²SCAN": 2.1, "PBEsol": 3.5, "RPBE": 2.1, "spread": 1.4}, "400 °C": {"r²SCAN": 7.2, "PBEsol": 7.9, "RPBE": 7.2, "spread": 0.7}}, "in_r²SCAN": {"start's_distance_from_the_void_Å": 1.4, "at_the_start": {"neighbours": {"N": {"count": 3, "shortest_Å": 1.97, "mean_Å": 1.99}, "W": {"count": 7, "shortest_Å": 2.64, "mean_Å": 2.98}}, "charge_e": 1.27, "volume_Å³": 9.8, "moment_μB": 0.0}, "host_atoms_displaced_over_1_Å_at_the_start": {}, "rise_in_the_cell's_pressure_on_insertion_GPa": 2.87, "estimated_change_at_a_relaxed_volume_eV": {"solution_energy": -0.12, "barrier": 0.03}, "at_the_top": {"neighbours": {"N": {"count": 3, "shortest_Å": 1.93, "mean_Å": 1.96}, "W": {"count": 7, "shortest_Å": 2.62, "mean_Å": 3.0}}, "charge_e": 1.31, "volume_Å³": 9.6, "moment_μB": 0.0}, "moving_most_across_the_top": "W, 3.5 Å from the guest", "at_the_end": {"neighbours": {"N": {"count": 3, "shortest_Å": 1.88, "mean_Å": 1.97}, "W": {"count": 5, "shortest_Å": 2.54, "mean_Å": 2.72}}, "charge_e": 1.04, "volume_Å³": 10.1, "moment_μB": 0.0}, "jump_Å": 2.28, "neighbours_left_behind": 5, "other_atoms_that_moved_over_1_Å": ["W 1.7"], "band": [[0.0, 0.0], [0.0, 0.3], [0.0], [0.1, 0.12], [0.1, 0.06], [0.7, 0.48], [1.4, 0.64], [2.0, 0.19], [2.3, 0.0]], "other_bands'_tops_eV": ["1.17 (unfinished)"], "moved_with_spin": false, "rise_in_the_cell's_pressure_from_start_to_top_GPa": -0.39}, "notes_on_the_results": {"doubts": ["The motion across the top is chiefly that of other atoms, so the barrier of the hopping atom's own step may differ."]}}, {"cell": 3, "solution_energy_eV": {"r²SCAN": 1.16, "PBEsol": 1.11, "RPBE": 1.26}, "barrier_eV": {"r²SCAN": 1.08, "PBEsol": 0.97, "RPBE": 0.97}, "top_over_the_element_eV": {"r²SCAN": 2.24, "PBEsol": 2.08, "RPBE": 2.23}, "end_over_start_eV": {"r²SCAN": 0.81, "PBEsol": 0.8, "RPBE": 0.76}, "log10_of_the_hop's_rate_per_s": {"100 °C": {"r²SCAN": -1.7, "PBEsol": -0.2, "RPBE": -0.2, "spread": 1.5}, "400 °C": {"r²SCAN": 5.1, "PBEsol": 5.9, "RPBE": 5.9, "spread": 0.8}}, "in_r²SCAN": {"start's_distance_from_the_void_Å": 2.3, "at_the_start": {"neighbours": {"N": {"count": 3, "shortest_Å": 1.92, "mean_Å": 1.95}, "W": {"count": 6, "shortest_Å": 2.58, "mean_Å": 2.8}}, "charge_e": 0.96, "volume_Å³": 10.6, "moment_μB": 0.0}, "host_atoms_displaced_over_1_Å_at_the_start": {}, "rise_in_the_cell's_pressure_on_insertion_GPa": 3.82, "estimated_change_at_a_relaxed_volume_eV": {"solution_energy": -0.22, "barrier": 0.01}, "at_the_top": {"neighbours": {"N": {"count": 3, "shortest_Å": 1.83, "mean_Å": 1.89}, "W": {"count": 8, "shortest_Å": 2.58, "mean_Å": 3.01}}, "charge_e": 1.24, "volume_Å³": 10.6, "moment_μB": 0.0}, "moving_most_across_the_top": "the guest", "at_the_end": {"neighbours": {"N": {"count": 4, "shortest_Å": 1.97, "mean_Å": 2.12}, "W": {"count": 5, "shortest_Å": 2.52, "mean_Å": 2.82}}, "charge_e": 1.12, "volume_Å³": 9.8, "moment_μB": 0.0}, "jump_Å": 2.07, "neighbours_left_behind": 5, "other_atoms_that_moved_over_1_Å": [], "band": [[0.0, 0.0], [1.0, 0.99], [1.6, 0.67], [1.8, 0.78], [2.0, 0.87], [2.0, 0.83], [2.1, 0.79]], "band's_warnings": ["neb_end_point"], "other_bands'_tops_eV": ["1.05", "1.33", "1.35 (unfinished)", "1.70 (unfinished)", "2.56 (unfinished)"], "proposed_paths_that_gave_no_band": 1, "moved_with_spin": false, "rise_in_the_cell's_pressure_from_start_to_top_GPa": -0.05}}], "run_times": ["a search for paths on the learned potential PET-MAD-S 1.6 (113 atoms): 4,436 s on 16 vCPUs (AMD EPYC).", "r²SCAN relaxations and elastic bands in our DFT code, for a guest in a void, 19 runs (113 atoms): 463 to 4,150 s each on 16 vCPUs (AMD EPYC, AMD EPYC 9755, Intel Xeon, Intel Xeon 6975P-C, Intel Xeon Platinum 8488C).", "searches for saddles and their ends with a learned potential, and not DFT, 15 runs (113 atoms): 50 to 203 s each on one shared H100.", "a search for paths on the learned potential PET-MAD-S 1.6, 7 runs (113 atoms): 1,110 to 3,805 s each on 4 vCPUs (AMD EPYC, AMD EPYC 9755).", "r²SCAN relaxations and elastic bands in our DFT code, for a guest in a void, 13 runs (113 atoms): 30 to 68 s each on one H100.", "searches for lower electronic states, and single points in r²SCAN, PBEsol and RPBE, in our DFT code, 10 runs (112 to 113 atoms): 29 to 113 s each on one H100.", "r²SCAN relaxation of an element's crystal in our DFT code (4 atoms): 23 s on 8 vCPUs (AMD EPYC).", "PBEsol relaxation of an element's crystal in our DFT code (4 atoms): 18 s on 8 vCPUs (AMD EPYC).", "RPBE relaxation of an element's crystal in our DFT code (4 atoms): 18 s on 8 vCPUs (AMD EPYC).", "searches for lower electronic states, and single points in r²SCAN, PBEsol and RPBE, in our DFT code (112 atoms): 30 s on one H200."]}